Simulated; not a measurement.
{"formula": "Sr2ScO4", "space_group": "I4/mmm", "property": "band gap", "method": {"name": "HSE06, without phonons or spin–orbit coupling", "program": "The DFT code, with its own PAW data", "known_error": "We have no test on such magnets, and in our tests on 44 magnetic insulators of 3d metals HSE06 missed the measured gap by 0.7 eV on average."}, "notes": ["The remaining notes are on the crystal's structure and ground state.", "Without a U, r²SCAN can turn an insulating oxide or halide with moments into a metal.", "r²SCAN can give a metal moments that are too large, or that the real one lacks, and can choose the wrong order."], "structure": {"cell": {"a": 4.085, "c": 12.607}, "sites": [["Sr", "4e", 0, 0, 0.3598], ["Sc", "2a", 0, 0, 0], ["O", "4c", 0, 0.5, 0], ["O", "4e", 0, 0, 0.1673]], "relaxed_in": "r²SCAN", "starting_structure": "a calculated one from the Alexandria database"}, "values": {"band_gap_eV": 0.2, "gap_type": null, "least_direct_gap_eV": null, "sizes_of_the_largest_moments_within_atomic_spheres_μB": {"O": 0.56}}, "ground_state": {"method": "r²SCAN", "program": "dft", "energy_above_hull_meV_per_atom": 111, "band_gap_eV": 0.0, "magnetic_order": "ferromagnetic"}, "notes_on_the_results": {"notes": ["By itself the majority spin has a gap of 5.62 eV, and the minority spin one of 0.20.", "The band edges were sought over the whole zone, but the least direct gap wasn't.", "HSE06's state is the lowest that the DFT code found in a search among other orbitals, spin states and valences, in the ground state's cell and magnetic order.", "It lies 8.3 meV per atom below the state that HSE06 reaches without a search, which has no gap.", "Atoms of O whose moments are alike in size in r²SCAN, at about 0.31 μB, have from 0.20 to 0.56 μB in it.", "Its electrons have less symmetry than the structure, which wasn't relaxed in that state.", "A distortion would probably widen the gap.", "The search can miss a lower state, and doesn't try orders of the charges or orbitals that need a larger cell.", "The gap is from a k-mesh of 147 points, and is 2% wider on one of 400."]}, "run_times": {"this_property": ["HSE06 single point (7 atoms, 147 k-points, spin-polarised): 19 s on 16 vCPUs (Intel Xeon).", "HSE06 search for a lower state of the electrons (7 atoms, 147 k-points, spin-polarised): 8.7 min on 16 vCPUs (Intel Xeon).", "HSE06 single point with a search for the band edges (7 atoms, 147 k-points, spin-polarised): 28 s on 16 vCPUs (Intel Xeon).", "HSE06 single point with a search for the band edges, on a denser k-mesh (7 atoms, 400 k-points, spin-polarised): 74 s on 16 vCPUs (Intel Xeon).", "Together these used 2.8 vCPU-hours."]}}